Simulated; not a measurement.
{"material": "amorphous SiO₂/largely crystalline HfO₂ with an oxide layer of Ga, at 3.6×10¹⁴ cations/cm²", "family": "thinner and thicker dipole layers between amorphous silica and largely crystalline hafnia", "design": {"dopant": "Ga", "codopant": null, "share": 50, "cations": 4}, "added_cations_1e14_per_cm2": {"Ga": 3.63}, "method": "Learned potentials made this structure. NEP89 quenched the two films, and PET-MAD relaxed them, and then, with every mass set to 25 u, melted the middle of the stack at 5000 K, held it at 3200 K for 4.5 ps, cooled it to 1400 K in 9 ps and then to 100 K, and relaxed it. r²SCAN at 500 eV (PAW, Γ point, dipole correction) then relaxed it for up to 12 steps, towards 0.12 eV/Å. Atoms tagged 0 stayed where the potentials put them, and those tagged 2 moved as one body. The undoped stacks' and crystalline oxides' values were calculated beforehand in the DFT code, with the same PAW files. A threshold shift is the vacuum step of a blank, which is the same stack with a layer of HfO₂, less this stack's. The blank's layer has as many cations as this one. What HSE06 adds to the blank is taken from a blank with eight. No cell was tested for whether bonds still join the silica to the hafnia.", "check_against_measurements": "At this dose the method failed its check. With La, Al and Y, mean shifts from the blank were 0.165 V off, where predicting no shift gives 0.166, though the three came out in the measured order. From the stack with no layer, which wasn't the check's zero, they were 0.05 V off. The measured values were interpolated or scaled from other doses, and the other elements and quantities are unchecked at this one. No measured shift was compared for Ga.", "limits": "There is no silicon channel, gate metal or fixed charge, and the layer was put at the interface by hand. The potentials have no explicit long-range electrostatics. PET-MAD's energies favour large dipoles more than r²SCAN's do, so it probably exaggerates differences between layers. The slab's free faces can set its gap. The melt's height is fixed by an assumed volume for each oxide, which the added thickness mostly repeats.", "note": "This is one small glass. Its step scatters from glass to glass by 0.6 to 1.2 V, depending on the layer, so only the mean of many is a prediction. A state's shares are as the DFT code divides it among the atoms, and another division would give other shares.", "zero_of_the_shifts": "The blank only adds HfO₂ to HfO₂, which should shift nothing, yet its vacuum step lies 0.21 ± 0.05 V from that of the stack with no layer, for an unknown cause. So the zero of these shifts is unsure by about that much, and those from the blank were mostly more negative than the measured ones.", "threshold_shift_of_all_cells_V": {"mean": 0.1, "standard_error": 0.074, "cells": 126, "mean_from_the_stack_with_no_layer": 0.311}, "r2SCAN": {"vacuum_step_hafnia_less_silica_eV": -1.373, "slab_gap_eV": 4.439, "highest_filled_state_shares": {"O": 0.95, "Si": 0.01, "Hf": 0.02, "Ga": 0.01}, "lowest_empty_state_shares": {"O": 0.43, "Si": 0.01, "Hf": 0.53, "Ga": 0.04}, "threshold_shift_V": -0.223, "largest_force_left_eV_per_angstrom": 0.31, "dopants": {"Ga": {"effective_coordination_number": 4.18, "oxygen_bond_angstrom": 1.883, "share_of_its_oxygens_on_Si": 0.4, "share_of_its_oxygens_on_Hf": 0.67}}, "Si_O_Si_bridges": 45, "oxygens_on_one_Si": 6, "O_O_bonds": 0}, "structure_from_the_learned_potentials": {"cell_angstrom": [10.5, 10.5, 28.0], "elements": "O O Si O O O O O O Si Si O Si Si Si O O O Si O O O Si O O O Si Si O O Si O O O Si O Si O O Si O O O O O Si O Si O Si Si O O Si Si Si O O O O O Si O O O O Si Si O O O O Hf O O Hf Hf O O Hf O O O Hf O O O O O O O O O Hf O O O Hf Hf O O Hf O Hf O O Hf O Hf O Hf O O O Hf O Hf Hf O O O O O Hf Hf O Hf Hf Hf Hf O O O O O O Hf O O O O Hf O O O O Ga O Ga Ga O Ga O O", "tags": "0111101110000010111110111110000101101110001000100110001101101110110101012112212111112221121122221122211112222121211112222211211211111122112222221111111111", "positions_angstrom": [[4.499, 5.243, 8.308], [1.837, 2.503, 10.079], [4.776, 4.695, 11.848], [1.94, 3.249, 12.65], [1.479, 5.878, 11.963], [5.368, 9.921, 8.138], [7.57, 5.765, 13.409], [8.968, 0.204, 10.502], [0.29, 7.042, 9.869], [0.792, 3.009, 8.959], [7.914, 2.068, 6.684], [8.447, 5.785, 8.818], [2.76, 0.124, 5.944], [0.438, 2.083, 6.174], [9.177, 6.728, 9.962], [2.792, 8.955, 5.531], [1.629, 5.175, 14.562], [8.5, 8.189, 10.188], [1.268, 4.683, 13.043], [8.996, 5.922, 11.323], [9.759, 9.114, 12.48], [0.823, 3.657, 5.789], [3.114, 9.672, 11.455], [6.059, 1.295, 10.124], [7.163, 9.395, 12.094], [8.047, 2.323, 11.601], [1.666, 2.006, 11.629], [3.788, 9.513, 8.332], [1.086, 4.467, 8.24], [6.609, 2.054, 5.679], [2.963, 7.455, 6.361], [3.56, 9.699, 9.91], [4.731, 3.863, 6.054], [5.844, 3.499, 11.872], [4.054, 5.562, 9.81], [4.02, 1.155, 5.526], [1.63, 7.013, 10.821], [10.119, 4.52, 13.122], [4.436, 9.407, 12.399], [8.201, 5.135, 7.361], [9.337, 1.757, 5.931], [6.716, 5.608, 6.792], [0.114, 1.612, 11.898], [8.079, 3.522, 7.388], [2.84, 0.066, 7.563], [6.01, 0.874, 8.554], [5.256, 5.977, 10.878], [5.057, 2.26, 6.212], [9.622, 5.495, 6.59], [9.366, 1.746, 10.882], [6.453, 2.067, 11.519], [3.342, 8.028, 7.838], [1.396, 0.926, 5.484], [5.08, 5.308, 6.779], [10.168, 8.659, 14.006], [9.067, 5.756, 12.9], [7.493, 1.018, 7.875], [1.104, 8.859, 14.703], [2.022, 8.45, 11.53], [1.676, 6.366, 6.378], [2.834, 6.602, 9.844], [5.872, 9.982, 12.893], [9.828, 2.8, 9.714], [4.261, 6.503, 5.981], [2.545, 0.654, 11.868], [8.935, 4.868, 15.556], [0.707, 5.04, 6.728], [8.606, 9.347, 11.326], [0.707, 1.94, 7.756], [4.078, 5.108, 13.223], [5.08, 1.998, 7.825], [5.948, 1.092, 12.713], [9.044, 4.62, 20.977], [7.64, 7.043, 16.561], [5.506, 10.152, 18.897], [3.792, 2.034, 22.083], [7.292, 2.034, 22.085], [3.638, 4.914, 16.711], [5.541, 5.983, 22.458], [1.946, 8.828, 16.79], [0.183, 9.902, 17.029], [3.795, 9.91, 16.714], [0.121, 7.306, 16.603], [9.026, 8.66, 17.182], [0.288, 8.757, 20.701], [9.045, 3.178, 22.507], [3.792, 8.756, 20.698], [2.116, 4.882, 18.846], [7.273, 4.289, 17.421], [3.796, 6.034, 20.499], [5.829, 4.427, 15.353], [2.097, 10.098, 18.692], [7.286, 8.755, 20.7], [9.037, 9.869, 20.984], [7.29, 6.036, 20.499], [9.038, 0.734, 22.457], [0.394, 2.286, 16.812], [0.294, 6.22, 18.445], [5.54, 9.873, 20.987], [7.297, 3.506, 20.691], [2.041, 3.176, 22.5], [0.285, 0.913, 18.386], [7.842, 1.615, 16.292], [5.342, 3.648, 17.161], [9.178, 4.823, 18.817], [0.293, 6.037, 20.498], [5.545, 4.622, 20.976], [5.541, 0.738, 22.464], [0.289, 7.28, 22.087], [8.979, 10.016, 18.828], [3.791, 7.28, 22.087], [3.47, 7.444, 16.475], [9.036, 8.424, 22.512], [5.32, 4.915, 18.799], [9.16, 3.493, 17.118], [5.527, 7.335, 18.103], [7.305, 6.083, 18.375], [0.291, 2.033, 22.081], [2.04, 5.981, 22.454], [3.795, 3.505, 20.689], [2.041, 0.734, 22.454], [0.288, 0.786, 20.498], [7.157, 9.663, 16.935], [7.283, 0.789, 18.356], [7.287, 7.28, 22.088], [9.023, 7.332, 18.695], [2.049, 3.426, 17.319], [2.04, 9.868, 20.982], [5.335, 8.449, 16.391], [3.685, 6.336, 18.294], [1.946, 7.466, 18.45], [2.047, 2.09, 18.755], [3.713, 2.331, 16.827], [5.709, 2.054, 18.326], [3.798, 0.786, 20.5], [2.04, 8.423, 22.51], [3.845, 0.793, 18.316], [0.456, 4.772, 16.99], [7.288, 0.786, 20.501], [0.293, 3.506, 20.687], [5.538, 8.427, 22.516], [2.044, 4.62, 20.976], [9.041, 5.983, 22.456], [5.543, 3.18, 22.502], [5.52, 6.989, 15.042], [3.669, 4.241, 10.696], [0.063, 5.815, 15.375], [8.987, 2.04, 18.584], [4.334, 5.558, 14.948], [7.215, 5.732, 15.184], [6.108, 9.784, 14.522], [7.609, 0.099, 15.307], [9.88, 6.969, 13.861], [8.978, 9.302, 15.0]]}, "structure_after_r2SCAN": {"cell_angstrom": [10.5, 10.5, 28.0], "elements": "O O Si O O O O O O Si Si O Si Si Si O O O Si O O O Si O O O Si Si O O Si O O O Si O Si O O Si O O O O O Si O Si O Si Si O O Si Si Si O O O O O Si O O O O Si Si O O O O Hf O O Hf Hf O O Hf O O O Hf O O O O O O O O O Hf O O O Hf Hf O O Hf O Hf O O Hf O Hf O Hf O O O Hf O Hf Hf O O O O O Hf Hf O Hf Hf Hf Hf O O O O O O Hf O O O O Hf O O O O Ga O Ga Ga O Ga O O", "tags": "0111101110000010111110111110000101101110001000100110001101101110110101012112212111112221121122221122211112222121211112222211211211111122112222221111111111", "positions_angstrom": [[4.499, 5.243, 8.308], [1.832, 2.428, 10.046], [4.702, 4.602, 11.833], [1.972, 3.127, 12.586], [1.434, 5.783, 11.988], [5.368, 9.921, 8.138], [7.406, 5.119, 13.35], [8.948, 0.128, 10.619], [0.256, 6.912, 9.928], [0.792, 3.009, 8.959], [7.914, 2.068, 6.684], [8.447, 5.785, 8.818], [2.76, 0.124, 5.944], [0.438, 2.083, 6.174], [9.14, 6.678, 9.984], [2.792, 8.955, 5.531], [1.414, 4.836, 14.512], [8.518, 8.16, 10.128], [1.176, 4.498, 12.946], [8.79, 5.896, 11.325], [9.655, 8.785, 12.544], [0.823, 3.657, 5.789], [3.061, 9.578, 11.427], [6.036, 1.244, 10.12], [7.106, 9.237, 12.035], [8.003, 2.321, 11.552], [1.651, 1.897, 11.58], [3.788, 9.513, 8.332], [1.086, 4.467, 8.24], [6.609, 2.054, 5.679], [2.963, 7.455, 6.361], [3.498, 9.657, 9.891], [4.731, 3.863, 6.054], [5.693, 3.349, 11.901], [4.043, 5.536, 9.809], [4.02, 1.155, 5.526], [1.602, 6.925, 10.853], [10.039, 4.202, 12.853], [4.389, 9.284, 12.315], [8.201, 5.135, 7.361], [9.337, 1.757, 5.931], [6.716, 5.608, 6.792], [0.101, 1.536, 11.884], [8.079, 3.522, 7.388], [2.84, 0.066, 7.563], [6.01, 0.874, 8.554], [5.246, 5.883, 10.898], [5.057, 2.26, 6.212], [9.622, 5.495, 6.59], [9.34, 1.7, 10.892], [6.417, 1.98, 11.528], [3.342, 8.028, 7.838], [1.396, 0.926, 5.484], [5.08, 5.308, 6.779], [9.986, 8.1, 14.009], [8.875, 5.358, 12.811], [7.493, 1.018, 7.875], [0.925, 8.171, 14.732], [1.958, 8.374, 11.541], [1.676, 6.366, 6.378], [2.824, 6.579, 9.867], [5.818, 9.84, 12.826], [9.828, 2.753, 9.722], [4.261, 6.503, 5.981], [2.508, 0.552, 11.855], [8.69, 4.077, 15.482], [0.707, 5.04, 6.728], [8.578, 9.222, 11.351], [0.707, 1.94, 7.756], [3.975, 5.03, 13.188], [5.08, 1.998, 7.825], [5.955, 0.951, 12.682], [8.78, 3.642, 20.94], [7.461, 6.19, 16.645], [5.25, 9.172, 18.79], [3.529, 1.056, 22.046], [7.029, 1.056, 22.048], [3.312, 3.906, 16.886], [5.278, 5.005, 22.421], [1.688, 7.906, 16.717], [-0.021, 8.983, 17.077], [3.518, 8.973, 16.722], [-0.133, 6.46, 16.591], [8.795, 7.774, 17.213], [0.025, 7.779, 20.664], [8.782, 2.2, 22.47], [3.528, 7.778, 20.661], [1.773, 3.935, 18.87], [7.004, 3.35, 17.322], [3.533, 5.056, 20.462], [5.443, 4.101, 15.458], [1.86, 9.159, 18.695], [7.023, 7.777, 20.663], [8.773, 8.891, 20.947], [7.027, 5.058, 20.462], [8.774, -0.244, 22.42], [0.131, 1.367, 16.797], [0.049, 5.285, 18.408], [5.276, 8.894, 20.95], [7.033, 2.528, 20.654], [1.778, 2.198, 22.464], [0.046, 0.018, 18.378], [7.664, 0.908, 16.273], [5.042, 2.79, 17.048], [8.912, 3.9, 18.743], [0.029, 5.059, 20.461], [5.281, 3.644, 20.939], [5.278, -0.24, 22.426], [0.026, 6.301, 22.05], [8.704, 9.114, 18.811], [3.527, 6.302, 22.05], [3.304, 6.433, 16.299], [8.773, 7.446, 22.475], [5.108, 3.938, 18.777], [8.89, 2.587, 17.0], [5.259, 6.375, 18.135], [7.086, 5.104, 18.35], [0.027, 1.055, 22.044], [1.777, 5.002, 22.417], [3.531, 2.526, 20.652], [1.777, -0.244, 22.417], [0.025, -0.192, 20.461], [6.969, 8.902, 16.875], [7.062, -0.015, 18.35], [7.024, 6.302, 22.051], [8.814, 6.421, 18.721], [1.793, 2.505, 17.314], [1.777, 8.89, 20.945], [5.182, 7.752, 16.672], [3.437, 5.334, 18.3], [1.745, 6.501, 18.333], [1.804, 1.154, 18.75], [3.445, 1.382, 16.781], [5.44, 1.152, 18.253], [3.535, -0.192, 20.463], [1.777, 7.445, 22.473], [3.577, -0.109, 18.29], [0.236, 3.883, 16.887], [7.024, -0.192, 20.464], [0.029, 2.528, 20.65], [5.274, 7.449, 22.479], [1.781, 3.642, 20.939], [8.777, 5.004, 22.419], [5.28, 2.202, 22.465], [5.572, 6.7, 15.043], [3.608, 4.204, 10.647], [-0.211, 5.028, 15.347], [8.752, 1.164, 18.584], [4.168, 5.417, 14.924], [7.006, 5.128, 15.117], [5.957, 9.543, 14.411], [7.482, -0.599, 15.285], [9.598, 6.47, 13.86], [8.813, 8.636, 15.05]]}, "run_times": ["melt and quench of 2 cells with the learned potential PET-MAD, 64 runs (154 atoms): 1,950 to 4,652 s each on 4 vCPUs (AMD EPYC, Intel Xeon).", "r²SCAN relaxation, 128 runs (154 atoms): 86 to 663 s each on 16 vCPUs (AMD EPYC, Intel Xeon).", "HSE06 single point, 4 runs (154 atoms): 330 to 685 s each on 16 vCPUs (AMD EPYC, Intel Xeon)."]}